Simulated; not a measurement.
{"property": "core-level binding energies and their shifts (XPS)", "surface": "α-cristobalite SiO₂(101) with 4.9 single silanols per nm²", "species": "What this step leaves on the surface.", "step": "Co-reactant's ligand exchange, on α-cristobalite SiO₂(101) with 4.9 single silanols per nm²: first AlMe₃ monomer binds at O–H and loses Me as CH₄; and in this step H₂O replaces the grafted group's Me with OH, releasing CH₄", "equation": "O–AlMe₂* + H₂O → O–AlMe(OH)* + CH₄", "notation": "A star marks what is bound to the surface. The atoms before a grafted atom count the surface's hydrogens that its ligands have taken, and it may be bonded to more. Me is methyl.", "molecules": ["AlMe₃, trimethylaluminium (TMA)", "H₂O, water", "CH₄, methane"], "structure_from": "r²SCAN+rVV10 in our DFT code relaxed it, after a search with a learned potential. In that functional the step's energy is -1.90 eV, where a negative one is downhill. That doesn't show that the step occurs, and the product may have lower forms.", "series": ["Core levels after a step on several surfaces: first AlMe₃ monomer binds at X–H and loses Me as CH₄; and in this step H₂O replaces the grafted group's Me with OH, releasing CH₄, changing the surface", "Core levels after a step on α-cristobalite SiO₂(101) with 4.9 single silanols per nm²: first MMe₃ binds at O–H and loses Me as CH₄; and in this step H₂O replaces the grafted group's Me with OH, releasing CH₄, changing the central atom M", "Core levels after a step on α-cristobalite SiO₂(101) with 4.9 single silanols per nm²: first AlL₃ binds at O–H and loses L as HL; and in this step H₂O replaces the grafted group's L with OH, releasing HL, changing the ligand L", "Core levels after a step on α-cristobalite SiO₂(101) with 4.9 single silanols per nm²: first a precursor of Al binds at O–H and loses Me as CH₄; and in this step H₂O replaces the grafted group's Me with OH, releasing CH₄, changing the rest of the precursor", "Core levels after a step on α-cristobalite SiO₂(101) with 4.9 single silanols per nm²: first AlMe₃ monomer binds at O–H and loses Me as CH₄; and in this step HY replaces the grafted group's Me with Y, releasing CH₄, changing the molecule HY", "Core levels after a step on α-cristobalite SiO₂(101) with 4.9 single silanols per nm²: H₂O replaces one Me of grafted AlMe₃ monomer after another, changing the number of ligands already replaced"], "slab": "The slab was cut from the bulk crystal, with two sheets of tetrahedra. Its lowest layers are held at the bulk's places, and their cut bonds are capped with H. Its top was annealed with the learned potential PET-MAD-S 1.6, and r²SCAN+rVV10 then chose among several forms. Here its cell has 65 O, 32 Si, 19 H, Al and C in all, on 1.63 nm², which makes 0.61 of the added species per nm².", "definition": "A binding energy is the energy that takes one electron out of that atom's core shell, with the other electrons relaxed and the nuclei held, as in the main line of an X-ray photoelectron spectrum (XPS). It counts from the clean face's vacuum level, with the substrate's own lines held where they are on the clean face, as spectra are aligned in practice. A measured spectrum counts from the sample's Fermi level, and so lies several eV lower, so it's the distances between the lines here, the substrate's included, that compare with one. A shift is this line less the other, so that a positive one is a higher binding energy. Its initial-state part is the change in the depth of the shell's Kohn–Sham level without a hole, and its final-state part is the rest, which is negative where the hole is better screened. Satellites, multiplets and vibrations are left out.", "method": "Plane-wave PAW DFT in VASP 6.6.1, in r²SCAN, HSE06 and PBEsol, all on that one structure, with a cutoff of 450 eV, real-space projectors, Gaussian smearing of 0.05 eV, the Γ point, and the Coulomb kernel cut off across the vacuum. The PAW files are O, Si_GW, H, Al_GW and C. Each energy is the difference of two self-consistent total energies, with and without the hole (ΔSCF). The hole is spherical and has no spin, and the rest of the core is frozen. The runs have no spin. The electron leaves the slab. Our own classical correction turns the thin slab, with a hole in every cell, into a thick solid with one hole. It treats the hole as a charge in a layered dielectric (after Komsa and Pasquarello, Phys. Rev. Lett. 110, 095505, 2013), whose permittivity is the slab's own answer to a field in r²SCAN. With a hole the bands' fillings are held, with few or no empty bands, so VASP's warnings of too few bands and of their order are expected. The energy is minimised until a step gains under 3 meV, or for at most 16 steps (twice, if those still gain over 30), in PBEsol from the ground state's orbitals, and then in each other functional from the last one's. That aims at the state which grows out of the ground state, though where the hole pulls an empty level down, electrons can drift into it. Charges are Bader's, from critic2, and count the hole's own. They're only a rough guide to a shift, since a hole makes its atom's basin swell, and the border between two atoms of one element moves easily. So a species' gain of Bader electrons overstates what the hole draws from the slab, most of all where its atom is bonded to the surface. A bond here is a distance within about 0.4 Å of the sum of two covalent radii. For H that is 0.3 Å, so a line's fragment may be named without an H that bridges to the surface.", "scale": "The calculation gives only differences, so each functional is made to match one measured line of each element, which no shift depends on: Al 2p3/2 at 72.7 eV from the Fermi level in aluminium (as given by Preobrajenski et al., 2021), with HSE06 made to match r²SCAN on AlCl3 gas instead; O 1s at 539.9 eV in H2O gas (as given by Ozaki et al., 2016); C 1s at 290.84 eV in CH4 gas (as given by Wang and Chong, 2025); Si 2p3/2 at 107.1 eV in SiH4 gas (our estimate from the 107.3 eV that Ozaki et al., 2016 give for Si 2p, which we take for the doublet's centre). ", "known_errors": "Our lab check was on OH, water and small molecules on oxides, half of them on TiO₂. r²SCAN missed 14 measured shifts between two lines of one element in one sample by 0.30 eV on average, or 11% of their mean size (HSE06 by 0.31 eV and PBEsol by 0.29 eV), and by 1.1 at most, and had the right sign in 14 of the 14 of 0.2 eV or more. It missed 4 distances between lines of unlike elements by 0.34 eV on average, or 0.16% (HSE06 by 0.26 eV and PBEsol by 0.53 eV), and by 0.5 at most. That met our own marks. It had no case like this one, with such a species on this sort of substrate, so these values' errors may be larger. The scale of Al is set in a metallic crystal, and carries over to other materials less well. On such scales r²SCAN's binding energies of gases were off from measurements by -0.1 to +0.1 eV for Sn, -1.2 to -0.3 eV for Ti, -1.1 to -0.3 eV for Cr, +0.3 to +0.4 eV for Fe and +0.2 to +0.9 eV for Co (at most 0.3%), and no other element was tested. A distance between such a line and another element's has that error too, and shifts between like compounds should be surer. On the molecules by which we chose the PAW files, r²SCAN's shifts differed on average from those of all-electron PySCF, whose whole core relaxes, by 0.15 eV for Al (6%; 6 molecules; 0.09 eV in the final-state part alone), 0.03 eV for O (2%; 8 molecules; 0.05 eV in the final-state part alone), 0.05 eV for C (1%; 10 molecules; 0.03 eV in the final-state part alone) and 0.18 eV for Si (7%; 6 molecules; 0.11 eV in the final-state part alone). In tests on a few insulators and semiconductors, a line moved by 0.03 eV on average and 0.16 at most with the holes twice as far apart, at the same coverage (21 holes, in PBEsol); by 0.03 eV on average and 0.10 at most with a thicker slab (9 holes, in PBEsol); by 0.01 eV on average and 0.08 at most with a finer k-mesh (15 holes, in PBEsol); by 0.03 eV on average and 0.13 at most with a cutoff of 600 eV and exact projectors (9 holes, in r²SCAN). Between our thin slabs of one compound, the distance of the substrate's own lines from each other varies by up to about 0.4 eV (0.7 in SrTiO₃). No shift of a surface species from a free molecule was checked against measurements, and such a one also has the error of the face's vacuum level. The lines are for this coverage, and include the field of the species in the other cells. In three PBEsol tests outside metals, a quarter of the coverage moved a line by 0.14 to 0.37 eV, or 14 to 27% of the species' change to the vacuum level. A line also depends on its structure: bonds 0.02 Å shorter moved one molecule's Hf 4f by 0.22 eV.", "substrate": {"about": "Its own lines are of a hole on one atom near the clean slab's middle, which is only 4 Å under its outermost atoms, moved by their initial-state shifts to the mean of that element's atoms there.", "binding_energy_eV": {"Si 2p3/2": {"r²SCAN": 108.64, "HSE06": 108.69, "PBEsol": 108.4}, "O 1s": {"r²SCAN": 537.97, "HSE06": 537.95, "PBEsol": 537.94}}, "electronic_permittivity_in_the_slab's_middle_in_r²SCAN": 2.2, "change_of_the_vacuum_level_from_the_clean_face's_in_r²SCAN_eV": -0.15}, "lines": [{"line": "Al 2p3/2", "atom": "Al1", "which_is": "Al in CH4AlO, bonded to O and C, and to 2 O of the surface", "atoms_like_it_with_itself": 1, "bond_lengths_ang": {"O": [1.74], "C": [1.94], "surface O": [1.73, 1.98]}, "height_over_the_clean_face's_outermost_heavy_atom_ang": 0.9, "binding_energy_eV": {"r²SCAN": 79.66, "HSE06": 79.63, "PBEsol": 79.51}, "shifts": [{"from": "free AlMe3's Al bonded to 3 C", "eV": {"r²SCAN": 0.32, "HSE06": 0.33, "PBEsol": 0.19}, "initial-state_part_in_r²SCAN_eV": 0.78, "final-state_part_in_r²SCAN_eV": -0.46}], "in_r²SCAN": {"bader_charge_without_and_with_the_hole_e": [2.42, 2.76], "species'_gain_of_bader_electrons_with_the_hole": 0.24, "correction_for_the_hole's_images_already_included_eV": 2.17}}, {"line": "O 1s", "atom": "O2", "which_is": "O in CH4AlO, bonded to H and Al", "atoms_like_it_with_itself": 1, "bond_lengths_ang": {"H": [0.96], "Al": [1.74]}, "hydrogen_bonds": ["accepted from O, 1.63 Å from the H"], "height_over_the_clean_face's_outermost_heavy_atom_ang": 1.2, "binding_energy_eV": {"r²SCAN": 537.72, "HSE06": 537.66, "PBEsol": 537.74}, "shifts": [{"from": "the substrate's own line", "eV": {"r²SCAN": -0.25, "HSE06": -0.29, "PBEsol": -0.21}, "initial-state_part_in_r²SCAN_eV": -0.81, "final-state_part_in_r²SCAN_eV": 0.56}, {"from": "free H2O's O bonded to 2 H", "eV": {"r²SCAN": -2.18, "HSE06": -2.24, "PBEsol": -2.16}, "initial-state_part_in_r²SCAN_eV": -0.22, "final-state_part_in_r²SCAN_eV": -1.96}], "in_r²SCAN": {"bader_charge_without_and_with_the_hole_e": [-1.45, -0.82], "species'_gain_of_bader_electrons_with_the_hole": 0.12, "correction_for_the_hole's_images_already_included_eV": 2.2}}, {"line": "C 1s", "atom": "C3", "which_is": "C in CH4AlO, bonded to 3 H and Al", "atoms_like_it_with_itself": 1, "bond_lengths_ang": {"H": [1.09, 1.09, 1.09], "Al": [1.94]}, "height_over_the_clean_face's_outermost_heavy_atom_ang": 2.3, "binding_energy_eV": {"r²SCAN": 289.11, "HSE06": 289.16, "PBEsol": 289.21}, "shifts": [{"from": "free AlMe3's C bonded to 3 H and Al", "eV": {"r²SCAN": -0.34, "HSE06": -0.32, "PBEsol": -0.34}, "initial-state_part_in_r²SCAN_eV": 0.13, "final-state_part_in_r²SCAN_eV": -0.47}], "in_r²SCAN": {"bader_charge_without_and_with_the_hole_e": [-0.7, -1.36], "species'_gain_of_bader_electrons_with_the_hole": 0.09, "correction_for_the_hole's_images_already_included_eV": 2.3}}, {"line": "O 1s", "atom": "O4", "which_is": "surface O bonded to H and Si, and to Al of the species", "atoms_like_it_with_itself": 1, "bond_lengths_ang": {"H": [0.97], "Si": [1.69], "species Al": [1.98]}, "height_over_the_clean_face's_outermost_heavy_atom_ang": -0.1, "binding_energy_eV": {"r²SCAN": 540.03, "HSE06": 540.02, "PBEsol": 539.9}, "shifts": [{"from": "the substrate's own line", "eV": {"r²SCAN": 2.05, "HSE06": 2.07, "PBEsol": 1.96}, "initial-state_part_in_r²SCAN_eV": 1.71, "final-state_part_in_r²SCAN_eV": 0.34}], "in_r²SCAN": {"bader_charge_without_and_with_the_hole_e": [-1.52, null], "correction_for_the_hole's_images_already_included_eV": 2.05}}, {"line": "O 1s", "atom": "O5", "which_is": "surface O bonded to Si, and to Al of the species", "atoms_like_it_with_itself": 1, "bond_lengths_ang": {"Si": [1.59], "species Al": [1.73]}, "height_over_the_clean_face's_outermost_heavy_atom_ang": -0.3, "binding_energy_eV": {"r²SCAN": 536.8, "HSE06": 536.74, "PBEsol": 536.81}, "shifts": [{"from": "the substrate's own line", "eV": {"r²SCAN": -1.18, "HSE06": -1.21, "PBEsol": -1.13}, "initial-state_part_in_r²SCAN_eV": -1.14, "final-state_part_in_r²SCAN_eV": -0.04}], "in_r²SCAN": {"bader_charge_without_and_with_the_hole_e": [-1.62, -0.89], "correction_for_the_hole's_images_already_included_eV": 2.03}}], "agreement_of_the_functionals": {"shifts_whose_sign_they_agree_on": 6, "shifts_whose_sign_they_disagree_on": 0, "their_mean_span": "0.08 eV, or 8% of the shifts' mean size"}, "clean_face's_top_atoms'_binding_energies_in_r²SCAN_eV": ["O bonded to H and Si, 0.3 Å deep: 538.52", "O bonded to 2 Si, 1.3 Å deep: 538.13", "O bonded to 2 Si, 1.9 Å deep: 538.04", "O bonded to 2 Si, 2.9 Å deep: 537.98"], "structure": {"about": "In Å, with z along the outward normal. The atoms with lines are numbered, and the rest of the species and the slab's nearest atoms follow.", "cell_ang": [[12.857, 0.0, 0.0], [-2.052, 12.692, 0.0], [0.0, 0.0, 22.0]], "atoms": ["Al1 0.00 0.00 0.00", "O2 -0.12 1.70 0.35", "C3 0.29 -1.30 1.41", "O4 1.74 -0.11 -0.94", "O5 -1.21 -0.33 -1.19", "H 0.52 -2.29 1.00", "H 1.12 -1.03 2.07", "H -0.59 -1.41 2.04", "H 0.31 2.10 1.10", "H 2.10 -1.01 -0.86", "Si -1.59 -0.93 -2.61", "H -1.24 2.65 -0.35", "Si 2.16 0.70 -2.36", "O 0.86 1.56 -2.67", "O -1.14 0.15 -3.76", "O 2.41 -0.46 -3.45", "O -0.78 -2.31 -2.85", "O -1.92 3.22 -0.81", "O -3.14 -1.32 -2.83", "O 3.45 1.64 -2.18", "O 2.34 -3.32 -1.22", "Si -0.35 1.56 -3.76", "H 3.23 -3.41 -0.85"]}, "run_times": ["the ground state of a slab in VASP, in PBEsol and then r²SCAN and then HSE06, with its answer to a field (118 atoms): 930 s on 16 vCPUs (AMD EPYC).", "a core hole of a slab in VASP, in PBEsol and then r²SCAN and then HSE06, 5 runs (118 atoms): 620 to 1,070 s each on 16 vCPUs (AMD EPYC)."]}